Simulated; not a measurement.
{"formula": "Cu2AlBS4", "space_group": "I-4", "property": "Pockels effect", "method": {"name": "r²SCAN perturbation theory for χ⁽²⁾, the Raman tensors, the Born charges and the vibrations at Γ, in a clamped cell at 0 K and at low optical frequency", "program": "The DFT code for χ⁽²⁾, the Raman tensors and the refractive indices for the vibrations, the Born charges and the clamped permittivity for the crystal's structure, with our own scripts for combining those by Veithen, Gonze and Ghosez's formula", "known_error": "In our tests on ten bulk crystals with gaps over 1.5 eV in r²SCAN, a main entry was typically 16% from the measured one and 0.6 to 1.3 times it, but three or four times off against films of AlN and GaN, and other entries were rougher."}, "notes": ["r is in Voigt's notation, with x, y and z along a, b and c. Symmetry gives the entries that aren't listed, and all change sign in the inverted crystal.", "Each largest value is over all polarisations of the light and directions of the field. The field's sense, which isn't given, is the one that makes r positive, and its parts' signs follow that.", "A field E changes the refractive index n by −n³rE/2.", "Copper's filled 3d levels lie too high in r²SCAN, which often makes the gap far too narrow, so the electrons' response may be several times too large.", "The remaining notes are on the crystal's structure and ground state.", "r²SCAN puts Cu's and Ag's filled d levels too high, so such a compound's gap is typically 0.6 to 1.1 eV too narrow, and can close."], "values": {"largest_r_pm_per_V": 0.63, "largest_n3r_pm_per_V": 11.2, "largest_n3r_over_the_permittivity_along_the_field_pm_per_V": 1.31, "of_the_largest_r": {"light_polarised": "at θ = 53° from z and φ = 12° from x", "field": "at θ = 58° from z and φ = −36° from x", "electrons_part_pm_per_V": 0.5, "ions_part_pm_per_V": 0.13, "clamped_permittivity_along_the_field": 8.54, "vibrations_that_give_most": [{"frequency_cm-1": 302, "part_pm_per_V": -0.09, "kinetic_energy": "69% on S, 21% on Al and 11% on Cu"}, {"frequency_cm-1": 166, "part_pm_per_V": 0.07, "kinetic_energy": "53% on Cu, 28% on S and 17% on Al"}, {"frequency_cm-1": 449, "part_pm_per_V": 0.06, "kinetic_energy": "52% on S and 48% on Al"}]}, "r_pm_per_V": {"r51": 0.51, "r13": 0.48, "r41": -0.22, "r63": 0.21}, "electrons_parts_pm_per_V": {"r51": 0.52, "r13": 0.5, "r41": 0.24, "r63": 0.23}, "ions_parts_pm_per_V": {"r51": -0.01, "r13": -0.03, "r41": -0.47, "r63": -0.02}, "refractive_indices_for_light_polarised": {"across c": 2.621, "along c": 2.586}}, "structure": {"cell": {"a": 5.122, "c": 9.85}, "sites": [["Cu", "2a", 0, 0, 0], ["Cu", "2c", 0, 0.5, 0.25], ["Al", "2b", 0, 0, 0.5], ["B", "2d", 0, 0.5, 0.75], ["S", "8g", 0.2192, 0.2794, 0.6362]], "relaxed_in": "r²SCAN", "starting_structure": "a calculated one, made by putting other elements into a structure from the Materials Project or the Crystallography Open Database and relaxing it with the learned potential PET-OMat"}, "ground_state": {"method": "r²SCAN", "program": "dft", "energy_above_hull_meV_per_atom": 12, "magnetic_order": "none"}, "notes_on_the_results": {"notes": ["The electrons' response keeps r²SCAN's own gap, which is about 2.1 eV on its k-mesh, though a mesh can miss the band edges. The cell is clamped, as above its acoustic resonances, so the part that a piezoelectric strain adds is left out.", "The product n³r is largest for about the same light and field as r.", "The ratio of n³r to the clamped permittivity along the field is largest for about the same light and field as r.", "The structure was relaxed with older ones. The vibrations and the Born charges have the older ones too."]}, "run_times": {"this_property": ["r²SCAN DFPT Γ-point phonons, permittivity and Born charges with their ground state (8 atoms, 128 k-points, further k-points of its own for the field's response): 17 s on 16 vCPUs (AMD EPYC).", "r²SCAN DFPT Raman tensors and χ⁽²⁾ with their ground state (8 atoms, 5×5×5 k-mesh, further k-points of its own for the field's response): 3.6 min on 16 vCPUs (Intel Xeon).", "Together these used 63 vCPU-minutes."]}}